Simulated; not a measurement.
{"series": "Exchange of NMe2 in As(NMe2)3 with a co-reactant, in the gas", "what_changes": "the co-reactant", "about": "These values are gathered from the members' own records, and the series may have further members that aren't given here. A pair of members is compared in the methods that have both. The methods disagree on it if two put it in opposite orders, each by more than any stated margin, and it's otherwise too close to tell if one is within that margin. Signs are counted likewise. A percentage is null where the mean size is within the margin. Agreement between methods doesn't show that they're right.", "quantities": [{"quantity": "the reaction's enthalpy at 298 K, in kJ/mol", "methods_and_checks": ["Single points, in Gaussian bases, on PBE0-D3(BJ) structures, with shared vibrational and spin–orbit terms. CCSD(T) is in a triple-zeta basis, with MP2's correction to quadruple zeta. A member may never have been made. The check that follows covers only the members that are marked as within it. On 30 measured exchange enthalpies (nearly all the mean, per ligand, of replacing all of a centre's halides, methyls or hydrides with HF or water), ωB97M-V is off by a mean of 5 kJ/mol (11%), and passes the marks that were set beforehand."], "members": [{"member": "HF, which leaves F on the centre and gives H–NMe2", "ωB97M-V": -53.4, "PBE0-D3(BJ)": -48.1, "r²SCAN-D4": -58.0, "ωB97M(2)": -49.2, "CCSD(T)": -40.1}, {"member": "NH3, which leaves NH2 on the centre and gives H–NMe2", "ωB97M-V": 10.1, "PBE0-D3(BJ)": 8.2, "r²SCAN-D4": 8.7, "ωB97M(2)": 11.4, "CCSD(T)": 12.2}, {"member": "H2O, which leaves OH on the centre and gives H–NMe2", "ωB97M-V": -18.7, "PBE0-D3(BJ)": -15.2, "r²SCAN-D4": -21.4, "ωB97M(2)": -17.0, "CCSD(T)": -12.7}], "agreement": {"margin": 4.0, "all methods": {"on_each_member's_sign": {"agree": 3, "disagree": 0}, "on_each_pair's_order": {"agree": 3, "disagree": 0}}, "PBE0-D3(BJ) against ωB97M-V": {"on_each_member's_sign": {"agree": 3, "disagree": 0}, "on_each_pair's_order": {"agree": 3, "disagree": 0}, "mean_difference": 2.3, "mean_absolute_difference_as_percent_of_the_mean_size": 13.0, "mean_absolute_difference_in_changes_between_members_as_percent_of_their_mean_size": 11.3}, "r²SCAN-D4 against ωB97M-V": {"on_each_member's_sign": {"agree": 3, "disagree": 0}, "on_each_pair's_order": {"agree": 3, "disagree": 0}, "mean_difference": -2.9, "mean_absolute_difference_as_percent_of_the_mean_size": 10.6, "mean_absolute_difference_in_changes_between_members_as_percent_of_their_mean_size": 5.0}, "ωB97M(2) against ωB97M-V": {"on_each_member's_sign": {"agree": 3, "disagree": 0}, "on_each_pair's_order": {"agree": 3, "disagree": 0}, "mean_difference": 2.4, "mean_absolute_difference_as_percent_of_the_mean_size": 8.8, "mean_absolute_difference_in_changes_between_members_as_percent_of_their_mean_size": 4.6}, "CCSD(T) against ωB97M-V": {"on_each_member's_sign": {"agree": 3, "disagree": 0}, "on_each_pair's_order": {"agree": 3, "disagree": 0}, "mean_difference": 7.13, "mean_absolute_difference_as_percent_of_the_mean_size": 26.0, "mean_absolute_difference_in_changes_between_members_as_percent_of_their_mean_size": 17.6}}}, {"quantity": "the saddle point's enthalpy over the separate reactants at 298 K, in kJ/mol", "methods_and_checks": ["Single points, in Gaussian bases, on PBE0-D3(BJ) structures, with shared vibrational and spin–orbit terms. CCSD(T) is in a triple-zeta basis, with MP2's correction to quadruple zeta. A member may never have been made. The check that follows covers only the members that are marked as within it. A check on 9 measured activation energies (of β-hydride elimination from alkyls of B, Al and Ga, and of the decay of SiH4, Si2H6 and GeH4) missed its marks, as only 5 gave a saddle in PBE0. With ωB97M-V added for such saddles, 9 of the same cases give one, and ωB97M-V is off by a mean of 10 kJ/mol (6.3%), and most on Si2H6, whose saddle lies under its products. Its changes between like molecules are 83% off, and too few are clear for a verdict. Any complex of the two reactants isn't calculated here. Where a Lewis acid meets a base such as NH3 or H2O, the barrier from their complex can be higher by 100 kJ/mol or more."], "members": [{"member": "HF, which leaves F on the centre and gives H–NMe2", "note": "The saddle lies below the separate reactants, which first bind to each other.", "ωB97M-V": -0.9, "PBE0-D3(BJ)": -1.2, "r²SCAN-D4": -13.5, "ωB97M(2)": 2.6, "CCSD(T)": 10.0}, {"member": "NH3, which leaves NH2 on the centre and gives H–NMe2", "ωB97M-V": 133.3, "PBE0-D3(BJ)": 121.6, "r²SCAN-D4": 115.0, "ωB97M(2)": 134.8, "CCSD(T)": 133.6}, {"member": "H2O, which leaves OH on the centre and gives H–NMe2", "ωB97M-V": 72.1, "PBE0-D3(BJ)": 66.5, "r²SCAN-D4": 56.1, "ωB97M(2)": 72.9, "CCSD(T)": 76.0}], "agreement": {"margin": 4.0, "all methods": {"on_each_member's_sign": {"agree": 2, "disagree": 1}, "on_each_pair's_order": {"agree": 3, "disagree": 0}}, "PBE0-D3(BJ) against ωB97M-V": {"on_each_member's_sign": {"agree": 2, "disagree": 0, "too_close_to_tell": 1}, "on_each_pair's_order": {"agree": 3, "disagree": 0}, "mean_difference": -5.87, "mean_absolute_difference_as_percent_of_the_mean_size": 8.5, "mean_absolute_difference_in_changes_between_members_as_percent_of_their_mean_size": 8.5}, "r²SCAN-D4 against ωB97M-V": {"on_each_member's_sign": {"agree": 2, "disagree": 0, "too_close_to_tell": 1}, "on_each_pair's_order": {"agree": 3, "disagree": 0}, "mean_difference": -15.6, "mean_absolute_difference_as_percent_of_the_mean_size": 22.7, "mean_absolute_difference_in_changes_between_members_as_percent_of_their_mean_size": 4.2}, "ωB97M(2) against ωB97M-V": {"on_each_member's_sign": {"agree": 2, "disagree": 0, "too_close_to_tell": 1}, "on_each_pair's_order": {"agree": 3, "disagree": 0}, "mean_difference": 1.93, "mean_absolute_difference_as_percent_of_the_mean_size": 2.8, "mean_absolute_difference_in_changes_between_members_as_percent_of_their_mean_size": 2.0}, "CCSD(T) against ωB97M-V": {"on_each_member's_sign": {"agree": 2, "disagree": 0, "too_close_to_tell": 1}, "on_each_pair's_order": {"agree": 3, "disagree": 0}, "mean_difference": 5.03, "mean_absolute_difference_as_percent_of_the_mean_size": 7.3, "mean_absolute_difference_in_changes_between_members_as_percent_of_their_mean_size": 7.9}}}]}